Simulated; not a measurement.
{"material": "amorphous SiO₂/largely crystalline HfO₂ with an oxide layer of 50% Al and 50% Be, at 3.6×10¹⁴ cations/cm²", "family": "thinner and thicker dipole layers between amorphous silica and largely crystalline hafnia", "design": {"dopant": "Be", "codopant": "Al", "share": 50, "cations": 4}, "added_cations_1e14_per_cm2": {"Al": 1.81, "Be": 1.81}, "method": "Learned potentials made this structure. NEP89 quenched the two films, and PET-MAD relaxed them, and then, with every mass set to 25 u, melted the middle of the stack at 5000 K, held it at 3200 K for 4.5 ps, cooled it to 1400 K in 9 ps and then to 100 K, and relaxed it. r²SCAN at 500 eV (PAW, Γ point, dipole correction) then relaxed it for up to 12 steps, towards 0.12 eV/Å. Atoms tagged 0 stayed where the potentials put them, and those tagged 2 moved as one body. The undoped stacks' and crystalline oxides' values were calculated beforehand in the DFT code, with the same PAW files. A threshold shift is the vacuum step of a blank, which is the same stack with a layer of HfO₂, less this stack's. The blank's layer has as many cations as this one. What HSE06 adds to the blank is taken from a blank with eight. No cell was tested for whether bonds still join the silica to the hafnia.", "check_against_measurements": "At this dose the method failed its check. With La, Al and Y, mean shifts from the blank were 0.165 V off, where predicting no shift gives 0.166, though the three came out in the measured order. From the stack with no layer, which wasn't the check's zero, they were 0.05 V off. The measured values were interpolated or scaled from other doses, and the other elements and quantities are unchecked at this one. Measured with Al alone, in other stacks: +40 mV for each 10¹⁴/cm² (Suarez-Segovia et al., IEEE Electron Device Letters), and +0.12 V for 0.56 nm of its oxide (Zheng et al., IEEE Transactions on Electron Devices, 2022). No measured shift was compared for Be.", "limits": "There is no silicon channel, gate metal or fixed charge, and the layer was put at the interface by hand. The potentials have no explicit long-range electrostatics. PET-MAD's energies favour large dipoles more than r²SCAN's do, so it probably exaggerates differences between layers. The slab's free faces can set its gap. The melt's height is fixed by an assumed volume for each oxide, which the added thickness mostly repeats.", "note": "This is one small glass. Its step scatters from glass to glass by 0.6 to 1.2 V, depending on the layer, so only the mean of many is a prediction. A state's shares are as the DFT code divides it among the atoms, and another division would give other shares.", "zero_of_the_shifts": "The blank only adds HfO₂ to HfO₂, which should shift nothing, yet its vacuum step lies 0.21 ± 0.05 V from that of the stack with no layer, for an unknown cause. So the zero of these shifts is unsure by about that much, and those from the blank were mostly more negative than the measured ones.", "threshold_shift_of_all_cells_V": {"mean": 0.135, "standard_error": 0.071, "cells": 126, "mean_from_the_stack_with_no_layer": 0.341}, "left_out_of_the_mean_because": "the gap was under 0.2 eV", "r2SCAN": {"vacuum_step_hafnia_less_silica_eV": -4.096, "slab_gap_eV": 0.027, "highest_filled_state_shares": {"O": 0.96, "Si": 0.04, "Hf": 0.0, "Be": 0.0, "Al": 0.0}, "lowest_empty_state_shares": {"O": 0.4, "Si": 0.0, "Hf": 0.6, "Be": 0.0, "Al": 0.0}, "threshold_shift_V": 2.258, "largest_force_left_eV_per_angstrom": 0.107, "dopants": {"Al": {"effective_coordination_number": 4.15, "oxygen_bond_angstrom": 1.799, "share_of_its_oxygens_on_Si": 0.56, "share_of_its_oxygens_on_Hf": 0.56}, "Be": {"effective_coordination_number": 2.86, "oxygen_bond_angstrom": 1.597, "share_of_its_oxygens_on_Si": 0.57, "share_of_its_oxygens_on_Hf": 0.43}}, "Si_O_Si_bridges": 42, "oxygens_on_one_Si": 12, "O_O_bonds": 0}, "structure_from_the_learned_potentials": {"cell_angstrom": [10.5, 10.5, 27.0], "elements": "O Si Si O O Si Si O O Si O O O O O O Si Si O O O O O Si O O O O O Si O O Si Si Si O O O O O Si O Si O O Si O Si O O O O O O Si Si Si O Si O Si O O O O O Si Si Si O O O O O O O Hf O O Hf Hf O Hf O Hf O O Hf O O O Hf O O Hf O Hf O O Hf O O O O Hf O O O Hf Hf O O O Hf O Hf O Hf O O O Hf O Hf O Hf O O O Hf O O Hf O O Hf O Hf O O O Hf O O O Be Be Al O O Al O O", "tags": "011101101001001000001100111100000101100011010011010001100011010011011000122121121211212112122221111211222212211222212111211221121211122122112122111111111", "positions_angstrom": [[3.617, 1.126, 7.251], [0.002, 0.503, 14.683], [8.579, 0.822, 12.045], [8.761, 0.829, 10.441], [2.63, 7.328, 5.424], [6.216, 4.808, 11.044], [1.756, 1.164, 10.647], [6.095, 4.151, 5.661], [5.673, 8.254, 13.478], [1.507, 3.139, 6.047], [9.418, 0.23, 5.878], [1.864, 8.204, 9.838], [2.141, 4.634, 5.808], [0.182, 6.115, 5.87], [6.064, 3.433, 10.148], [10.441, 2.784, 5.715], [6.279, 2.517, 5.851], [1.749, 6.162, 6.2], [7.219, 9.412, 6.73], [8.988, 1.961, 7.801], [2.204, 10.255, 11.39], [7.868, 9.257, 14.542], [2.459, 2.173, 5.15], [8.832, 9.543, 6.831], [5.288, 4.561, 12.354], [4.26, 8.499, 10.847], [8.036, 7.526, 12.54], [2.141, 7.738, 12.348], [9.32, 8.074, 6.434], [2.61, 7.685, 8.52], [4.846, 8.746, 6.191], [6.202, 2.205, 7.45], [6.778, 5.261, 6.652], [7.17, 8.789, 13.191], [9.443, 6.507, 6.806], [0.571, 1.015, 9.528], [8.374, 2.466, 12.233], [1.699, 2.822, 7.642], [9.465, 6.393, 8.438], [7.808, 2.2, 5.4], [1.272, 6.391, 12.588], [5.789, 6.291, 10.514], [3.26, 8.761, 5.967], [10.302, 6.3, 11.878], [5.09, 1.649, 5.135], [9.194, 1.832, 6.176], [3.02, 1.621, 9.746], [2.656, 8.73, 11.137], [9.324, 9.931, 8.329], [7.819, 5.11, 11.322], [3.969, 6.852, 8.833], [2.619, 8.9, 7.445], [6.53, 4.688, 8.151], [8.789, 5.067, 13.58], [8.979, 3.38, 13.394], [3.077, 2.262, 8.278], [6.088, 8.315, 7.097], [6.265, 6.781, 6.607], [8.709, 6.106, 12.224], [1.241, 9.968, 14.793], [3.602, 1.123, 5.62], [1.445, 2.248, 11.758], [8.343, 5.433, 6.307], [1.749, 6.509, 7.808], [7.438, 10.168, 12.279], [9.81, 0.59, 13.207], [5.746, 3.326, 8.528], [9.536, 0.881, 9.004], [5.078, 7.518, 9.79], [5.972, 8.356, 8.73], [3.092, 10.142, 5.117], [4.138, 3.494, 8.378], [2.943, 3.303, 13.886], [0.112, 7.873, 19.859], [0.161, 9.624, 21.814], [9.294, 9.633, 18.04], [1.527, 9.622, 20.339], [2.185, 5.042, 12.268], [1.235, 2.615, 18.134], [6.776, 2.615, 20.358], [10.457, 7.862, 17.788], [5.364, 0.87, 19.869], [7.634, 2.583, 16.481], [1.327, 9.859, 17.953], [9.368, 4.366, 21.45], [4.035, 6.178, 17.502], [8.22, 9.62, 21.879], [0.107, 4.408, 17.78], [3.569, 0.958, 16.304], [7.887, 4.365, 20.071], [9.425, 4.828, 16.106], [6.776, 6.116, 20.357], [2.962, 9.62, 21.874], [8.222, 6.12, 21.879], [1.527, 2.621, 20.336], [6.652, 0.804, 16.338], [5.165, 7.876, 17.712], [6.738, 4.428, 16.384], [9.15, 7.732, 16.278], [6.779, 9.617, 20.353], [6.489, 9.594, 18.179], [0.727, 1.732, 15.614], [5.406, 2.616, 21.83], [5.36, 4.365, 19.871], [1.526, 6.122, 20.339], [2.642, 7.872, 20.055], [9.254, 6.106, 18.25], [7.89, 7.867, 20.066], [9.366, 7.868, 21.449], [5.266, 4.48, 17.798], [6.496, 6.148, 18.285], [5.362, 7.861, 19.871], [8.22, 2.615, 21.883], [9.368, 0.869, 21.448], [5.406, 6.114, 21.83], [2.569, 9.569, 16.281], [0.11, 4.371, 19.858], [5.179, 0.688, 17.732], [0.139, 3.561, 13.569], [6.603, 7.726, 16.344], [0.163, 2.621, 21.815], [2.546, 2.668, 15.715], [6.164, 2.584, 18.161], [4.109, 4.369, 21.451], [5.405, 9.618, 21.82], [2.637, 6.245, 16.029], [1.307, 6.024, 18.171], [2.644, 0.87, 20.053], [9.378, 0.349, 15.902], [4.109, 7.868, 21.451], [3.85, 3.654, 16.774], [3.938, 8.138, 15.698], [10.42, 0.924, 17.713], [2.64, 4.374, 20.055], [0.162, 6.12, 21.816], [7.886, 9.448, 16.461], [0.115, 0.875, 19.857], [4.11, 0.868, 21.45], [1.493, 7.803, 16.431], [9.15, 2.593, 17.749], [7.893, 0.868, 20.063], [7.944, 6.157, 16.761], [2.963, 2.621, 21.866], [2.963, 6.123, 21.871], [3.905, 6.059, 14.375], [1.584, 3.387, 12.705], [4.679, 7.537, 14.36], [3.78, 4.749, 13.146], [8.372, 2.727, 14.715], [1.404, 4.495, 15.987], [0.045, 4.924, 14.754], [0.998, 6.291, 14.217], [3.985, 9.52, 17.892]]}, "structure_after_r2SCAN": {"cell_angstrom": [10.5, 10.5, 27.0], "elements": "O Si Si O O Si Si O O Si O O O O O O Si Si O O O O O Si O O O O O Si O O Si Si Si O O O O O Si O Si O O Si O Si O O O O O O Si Si Si O Si O Si O O O O O Si Si Si O O O O O O O Hf O O Hf Hf O Hf O Hf O O Hf O O O Hf O O Hf O Hf O O Hf O O O O Hf O O O Hf Hf O O O Hf O Hf O Hf O O O Hf O Hf O Hf O O O Hf O O Hf O O Hf O Hf O O O Hf O O O Be Be Al O O Al O O", "tags": "011101101001001000001100111100000101100011010011010001100011010011011000122121121211212112122221111211222212211222212111211221121211122122112122111111111", "positions_angstrom": [[3.617, 1.126, 7.251], [-0.064, 0.563, 14.61], [8.513, 0.867, 11.979], [8.731, 0.87, 10.403], [2.63, 7.328, 5.424], [6.21, 4.814, 11.012], [1.748, 1.164, 10.631], [6.095, 4.151, 5.661], [5.645, 8.273, 13.42], [1.507, 3.139, 6.047], [9.418, 0.23, 5.878], [1.871, 8.208, 9.843], [2.141, 4.634, 5.808], [0.182, 6.115, 5.87], [6.056, 3.427, 10.154], [10.441, 2.784, 5.715], [6.279, 2.517, 5.851], [1.749, 6.162, 6.2], [7.219, 9.412, 6.73], [8.988, 1.961, 7.801], [2.21, 10.271, 11.404], [7.838, 9.27, 14.464], [2.459, 2.173, 5.15], [8.832, 9.543, 6.831], [5.302, 4.57, 12.35], [4.266, 8.514, 10.841], [8.012, 7.573, 12.458], [2.155, 7.767, 12.342], [9.32, 8.074, 6.434], [2.61, 7.685, 8.52], [4.846, 8.746, 6.191], [6.202, 2.205, 7.45], [6.778, 5.261, 6.652], [7.13, 8.822, 13.102], [9.443, 6.507, 6.806], [0.555, 0.996, 9.542], [8.274, 2.504, 12.198], [1.699, 2.822, 7.642], [9.465, 6.393, 8.438], [7.808, 2.2, 5.4], [1.263, 6.434, 12.522], [5.763, 6.302, 10.533], [3.26, 8.761, 5.967], [10.293, 6.357, 11.828], [5.09, 1.649, 5.135], [9.194, 1.832, 6.176], [3.016, 1.612, 9.744], [2.669, 8.757, 11.117], [9.324, 9.931, 8.329], [7.818, 5.124, 11.268], [3.969, 6.852, 8.833], [2.619, 8.9, 7.445], [6.53, 4.688, 8.151], [8.77, 5.133, 13.515], [8.933, 3.439, 13.307], [3.077, 2.262, 8.278], [6.088, 8.315, 7.097], [6.265, 6.781, 6.607], [8.696, 6.16, 12.127], [1.169, 10.021, 14.742], [3.602, 1.123, 5.62], [1.442, 2.254, 11.744], [8.343, 5.433, 6.307], [1.749, 6.509, 7.808], [7.366, 10.224, 12.235], [9.742, 0.642, 13.147], [5.746, 3.326, 8.528], [9.533, 0.886, 8.973], [5.077, 7.527, 9.774], [5.972, 8.356, 8.73], [3.092, 10.142, 5.117], [4.138, 3.494, 8.378], [2.918, 3.351, 13.826], [0.024, 7.916, 19.774], [0.072, 9.667, 21.729], [9.22, 9.675, 17.965], [1.438, 9.666, 20.254], [2.163, 5.073, 12.216], [1.164, 2.662, 18.064], [6.687, 2.659, 20.272], [10.394, 7.92, 17.701], [5.276, 0.914, 19.784], [7.559, 2.617, 16.387], [1.256, 9.903, 17.867], [9.279, 4.41, 21.364], [3.969, 6.229, 17.429], [8.131, 9.663, 21.794], [0.039, 4.448, 17.691], [3.506, 1.012, 16.245], [7.798, 4.409, 19.986], [9.385, 4.908, 16.028], [6.687, 6.16, 20.272], [2.874, 9.664, 21.788], [8.133, 6.163, 21.794], [1.438, 2.665, 20.251], [6.582, 0.839, 16.247], [5.097, 7.918, 17.625], [6.687, 4.468, 16.317], [9.098, 7.778, 16.204], [6.69, 9.661, 20.268], [6.414, 9.638, 18.096], [0.659, 1.791, 15.551], [5.317, 2.659, 21.745], [5.272, 4.408, 19.786], [1.437, 6.166, 20.254], [2.553, 7.916, 19.97], [9.173, 6.155, 18.184], [7.802, 7.911, 19.981], [9.277, 7.912, 21.364], [5.198, 4.528, 17.705], [6.426, 6.192, 18.204], [5.273, 7.904, 19.785], [8.132, 2.659, 21.798], [9.279, 0.912, 21.363], [5.318, 6.157, 21.745], [2.515, 9.603, 16.197], [0.022, 4.414, 19.772], [5.109, 0.723, 17.645], [0.093, 3.6, 13.484], [6.546, 7.769, 16.271], [0.074, 2.665, 21.73], [2.488, 2.714, 15.62], [6.078, 2.622, 18.073], [4.02, 4.413, 21.366], [5.316, 9.661, 21.735], [2.582, 6.265, 15.936], [1.233, 6.056, 18.1], [2.556, 0.913, 19.968], [9.317, 0.398, 15.832], [4.02, 7.912, 21.366], [3.773, 3.748, 16.666], [3.888, 8.186, 15.606], [10.36, 0.971, 17.624], [2.551, 4.418, 19.97], [0.073, 6.163, 21.73], [7.822, 9.492, 16.367], [0.026, 0.919, 19.772], [4.022, 0.912, 21.365], [1.463, 7.836, 16.383], [9.07, 2.639, 17.656], [7.804, 0.911, 19.978], [7.891, 6.203, 16.682], [2.875, 2.664, 21.781], [2.875, 6.166, 21.785], [3.879, 6.088, 14.317], [1.548, 3.433, 12.624], [4.63, 7.568, 14.279], [3.768, 4.781, 13.074], [8.36, 2.812, 14.665], [1.336, 4.525, 15.915], [-0.019, 4.971, 14.656], [0.98, 6.32, 14.158], [3.914, 9.554, 17.816]]}, "run_times": ["melt and quench of 2 cells with the learned potential PET-MAD, 64 runs (153 atoms): 2,022 to 5,559 s each on 4 vCPUs (AMD EPYC, Intel Xeon).", "r²SCAN relaxation, 128 runs (153 atoms): 87 to 717 s each on 16 vCPUs (AMD EPYC, Intel Xeon).", "HSE06 single point, 4 runs (153 atoms): 352 to 826 s each on 16 vCPUs (AMD EPYC, Intel Xeon)."]}